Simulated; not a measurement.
{"title": "The resistivity that dilute Sb adds to TiSi2", "method": "Plane-wave PAW DFT in our DFT code, at 570 eV with a Fermi–Dirac smearing of 0.1 eV. In a small cell of 96 sites, r²SCAN relaxed each defect from one or more shaken starts with no symmetry, and the lowest end was searched for lower electronic and magnetic states in each functional but LAK, which is run without spin, and only where r²SCAN finds no moment. A moment that gains under 0.01 eV is dropped. That form, and up to two within 0.2 eV of it, were then relaxed with their symmetry held in a large cell of 192 sites at the crystal's own lattice, which chose between them. The resistivity is that of a lone defect in the infinite metal, to all orders in the large cell's self-consistent potential (on 3×3×3 k-points), and is averaged over its equivalent sites and orientations. One at.% is one defect for each 100 of the crystal's atoms. PBEsol, RPBE and LAK take the same structure, scaled to their own volume of the crystal. It's the cold, dilute limit, with no phonons, clusters or Kondo effect, and with no spin–orbit coupling unless that is named.", "our tests": "In our r²SCAN tests on about ten symmetric defects in six good metals, a denser mesh or a smearing of 0.04 eV changed the resistivity by at most 2%, and a cell of half the size by at most 4% (or 5% for one very weak scatterer). On 28 impurities' places, about twice as many fresh starts of the same kinds found nothing lower by more than about 0.01 eV, but other kinds of start often did. The functionals' spread is no bound on the error. Where H, B, C, N, O, F, P, S, Cl or Ar stands for a host atom, it was also searched from farther off that site. That found a lower form or pair at about one site in five, as their records say. Other guests had that search only in a few roomy hosts. About 600 of the searched sites also had a wider search in VASP, which led to a still lower form or pair at about 4% of them, so some of the rest probably have one too.", "lab check": "This method passed its lab check on elemental metals. The main method differed from the measured residual resistivities of 67 solutes and vacancies, in 12 elemental metals, by 30% on average, where our limit for passing is 35%. The 6 vacancies were off by a factor of 1.6 on average (5 too high), and the 12 solutes in cobalt by a factor of 1.6 on average (11 too low). The worst was a magnetic solute, too low by a factor of 4.9 in r²SCAN, but within a quarter in three other functionals. The main method differed from 6 less certain values, among them Ru's only two, by a factor of 2.3 on average. We found no measurement for Rh, Ir or a compound.", "host": {"formula": "TiSi2", "structure": "C54", "space group": "Fddd (70)", "a, b and c in r²SCAN, Å": [4.779, 8.229, 8.523]}, "defects": [{"defect": "Sb on the Ti site", "the added resistivity in the dilute limit, in µΩ·cm per at.%, as a mean over directions": {"r²SCAN": 35.5, "PBEsol": 36.2, "RPBE": 36.8, "LAK": 34.1}, "the methods' range, as % of their mean": 8, "that resistivity along each axis, in r²SCAN": {"a": 36.8, "b": 35.7, "c": 34.1}, "that resistivity from the small cell, in r²SCAN": {"relaxed": 34.9, "with the host's atoms left on their sites": 17.3}, "the relaxed defect, in r²SCAN": {"nearest atoms' distances from it, Å (and those of their sites in the perfect crystal)": ["4 Si at 2.74 (2.55)", "4 Si at 2.99 (2.74)", "2 Si at 3.03 (2.78)", "4 Ti at 3.18 (3.19)"], "largest move of a host atom, Å": 0.27, "swelling of the crystal at a fixed number of sites, Å³, from the stress": 13.8, "Bader charge, e": -0.05, "host atoms' median Bader charges, e": {"Ti": 1.25, "Si": -0.62}}, "search": {"starts": 1}}, {"defect": "Sb on the Si site", "the added resistivity in the dilute limit, in µΩ·cm per at.%, as a mean over directions": {"r²SCAN": 1.37, "PBEsol": 1.37, "RPBE": 1.38, "LAK": 1.29}, "the methods' range, as % of their mean": 7, "that resistivity along each axis, in r²SCAN": {"a": 1.35, "b": 1.17, "c": 1.6}, "that resistivity from the small cell, in r²SCAN": {"relaxed": 1.35, "with the host's atoms left on their sites": 0.703}, "the relaxed defect, in r²SCAN": {"nearest atoms' distances from it, Å (and those of their sites in the perfect crystal)": ["2 Ti at 2.63 (2.55)", "2 Si at 2.68 (2.52)", "2 Ti at 2.77 (2.73)", "1 Si at 2.79 (2.66)", "1 Ti at 2.83 (2.79)", "2 Si at 2.90 (2.80)", "2 Si at 3.21 (3.19)", "2 Si at 3.21 (3.20)"], "largest move of a host atom, Å": 0.17, "swelling of the crystal at a fixed number of sites, Å³, from the stress": 10.1, "Bader charge, e": -0.59, "host atoms' median Bader charges, e": {"Ti": 1.25, "Si": -0.62}}, "search": {"starts": 1}}], "where it sits": {"about": "Each place's energy over the lowest one's, in eV, with any host atom that it replaces returned to the crystal. Vibrations are left out, and this doesn't say how much dissolves. The energies depend on the host's chemical potentials, and are given at the two outer bounds, where one of its own point defects costs nothing. A compound that forms a second phase first can stop an eV or more short of either. A functional is left out if those defects lack it, or if in it they would form by themselves. A place that is lowest at both bounds is lowest at any composition, and otherwise these don't settle it.", "at the bound that is rich in Ti": {"on the Ti site": {"r²SCAN": 5.21, "PBEsol": 5.12, "RPBE": 4.75}, "on the Si site": {"r²SCAN": 0.0, "PBEsol": 0.0, "RPBE": 0.0}}, "at the bound that is rich in Si": {"on the Ti site": {"r²SCAN": 0.0, "PBEsol": 0.0, "RPBE": 0.0}, "on the Si site": {"r²SCAN": 0.28, "PBEsol": 0.18, "RPBE": 0.3}}, "halfway between those": {"on the Ti site": {"r²SCAN": 2.47, "PBEsol": 2.47, "RPBE": 2.22}, "on the Si site": {"r²SCAN": 0.0, "PBEsol": 0.0, "RPBE": 0.0}}}, "series": ["The resistivity of Sb in place of an atom in conductors for wiring", "The resistivity of foreign atoms on the Ti site of TiSi2", "The resistivity of foreign atoms on the Si site of TiSi2"], "structures, in r²SCAN": {"crystal": {"primitive vectors, Å": [[2.3894, 4.1146, 0.0], [-2.3894, 4.1146, 0.0], [2.3894, 0.0, 4.2614]], "atoms, Å": ["Ti 1.1947 6.172 2.1307", "Ti 0 4.1146 0", "Si 1.1947 0.7206 2.1307", "Si 1.1947 3.394 2.1307", "Si 0 1.3367 0", "Si 0 6.8926 0"], "supercell, in primitive vectors": [[2, 0, 2], [-4, 2, 2], [2, -4, -2]]}, "Sb on the Ti site": {"place in the crystal, Å": [1.195, 6.172, 2.131], "nearest atoms, from there": ["Sb 0 0 0", "Si 1.26 -0.851 -2.284", "Si -1.26 0.851 -2.284", "Si 1.26 0.851 2.284", "Si -1.26 -0.851 2.284", "Si 2.594 -1.495 0.075", "Si 2.594 1.495 -0.075", "Si -2.594 -1.495 -0.075", "Si -2.594 1.495 0.075", "Si 0 3.034 0", "Si 0 -3.034 0", "Ti 1.169 2.052 -2.126", "Ti -1.169 -2.052 -2.126", "Ti 1.169 -2.052 2.126", "Ti -1.169 2.052 2.126", "Si -1.214 3.396 -2.135", "Si 1.214 3.396 2.135", "Si -1.214 -3.396 2.135", "Si 1.214 -3.396 -2.135", "Si -3.605 -0.689 -2.171", "Si -3.605 0.689 2.171", "Si 3.605 0.689 -2.171", "Si 3.605 -0.689 2.171", "Si -0.018 -1.318 -4.311", "Si 0.018 1.318 -4.311", "Si 0.018 -1.318 4.311", "Si -0.018 1.318 4.311"]}, "Sb on the Si site": {"place in the crystal, Å": [1.195, 0.721, 2.131], "nearest atoms, from there": ["Sb 0 0.012 0", "Ti -1.234 -0.75 2.189", "Ti 1.234 -0.75 -2.189", "Si -1.311 0.673 -2.242", "Si 1.311 0.673 2.242", "Ti 2.422 1.364 0.01", "Ti -2.422 1.364 -0.01", "Si 0 2.803 0", "Ti 0 -2.818 0", "Si 2.468 -1.505 -0.02", "Si -2.468 -1.505 0.02", "Si -1.203 -2.067 -2.135", "Si 1.203 -2.067 2.135", "Si -1.205 2.078 2.142", "Si 1.205 2.078 -2.142", "Ti -1.203 3.403 -2.136", "Ti 1.203 3.403 2.136", "Si -3.592 0.612 2.132", "Si 3.592 0.612 -2.132", "Ti 3.591 -0.72 2.135", "Ti -3.591 -0.72 -2.135", "Si -1.201 -3.514 2.136", "Si 1.201 -3.514 -2.136", "Ti -0.005 1.338 4.273", "Ti 0.005 1.338 -4.273", "Si 0.008 -1.443 4.274", "Si -0.008 -1.443 -4.274"]}}, "run_times": ["r²SCAN relaxation of the perfect crystal in our DFT code (6 atoms): 26 s on 8 vCPUs (AMD EPYC).", "r²SCAN relaxations from several starts, without symmetry, in our DFT code, 2 runs (96 atoms): 563 to 1,021 s each on 16 vCPUs (Intel Xeon, Intel Xeon Platinum 8488C).", "r²SCAN search for lower electronic states in our DFT code, 2 runs (96 atoms): 472 to 2,232 s each on 16 vCPUs (Intel Xeon).", "PBEsol stresses of the perfect crystal, for its volume, in our DFT code (6 atoms): 46 s on 8 vCPUs (AMD EPYC).", "PBEsol search for lower electronic states in our DFT code, 2 runs (96 atoms): 179 to 212 s each on 16 vCPUs (AMD EPYC).", "RPBE stresses of the perfect crystal, for its volume, in our DFT code (6 atoms): 32 s on 8 vCPUs (AMD EPYC).", "RPBE search for lower electronic states in our DFT code, 2 runs (96 atoms): 140 to 351 s each on 16 vCPUs (AMD EPYC, Intel Xeon 6975P-C).", "r²SCAN relaxation in our DFT code, 2 runs (192 atoms): 257 to 456 s each on 16 vCPUs (Intel Xeon, Intel Xeon 6975P-C).", "r²SCAN residual resistivity in our DFT code, 6 runs (96 to 192 atoms): 100 to 931 s each on 16 vCPUs (AMD EPYC, AMD EPYC 9R45, Intel Xeon, Intel Xeon 6975P-C, Intel Xeon Platinum 8259CL).", "PBEsol residual resistivity in our DFT code, 2 runs (192 atoms): 410 to 794 s each on 16 vCPUs (Intel Xeon, Intel Xeon 6975P-C).", "RPBE residual resistivity in our DFT code, 2 runs (192 atoms): 194 to 631 s each on 16 vCPUs (AMD EPYC, Intel Xeon Platinum 8488C).", "LAK stresses of the perfect crystal, for its volume, in our DFT code (6 atoms): 49 s on 8 vCPUs (AMD EPYC).", "LAK residual resistivity in our DFT code, 2 runs (192 atoms): 274 to 1,553 s each on 16 vCPUs (AMD EPYC, Intel Xeon).", "r²SCAN single point on the perfect supercell in our DFT code, 2 runs (96 to 192 atoms): 23 to 41 s each on 16 vCPUs (AMD EPYC).", "PBEsol single point on the perfect supercell in our DFT code (192 atoms): 27 s on 16 vCPUs (AMD EPYC).", "RPBE single point on the perfect supercell in our DFT code (192 atoms): 26 s on 16 vCPUs (AMD EPYC).", "r²SCAN stresses of the perfect crystal, for its volume, in our DFT code (6 atoms): 47 s on 8 vCPUs (AMD EPYC)."]}